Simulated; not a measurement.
{"formula": "CuH", "space_group": "P6_3mc", "property": "Bader charges", "method": {"name": "r²SCAN, with Bader's analysis of the density", "program": "our DFT code", "known_error": "In our tests on over 100 crystals, our DFT code's and VASP's mean charges of an element differed by 0.01 e in the median, and by about 0.3 e at most, in perchlorates, where our DFT code's match a calculation with all the electrons."}, "notes": ["A Bader charge is not an oxidation state: in a salt it's usually smaller, and in an alloy it also counts how the atoms share the space.", "Our own script averages the atoms' charges, and gives any maximum of the density on a bond between two like atoms of a non-metal or metalloid to those atoms."], "caution": "The crystal's structure or ground state is in some doubt; see the notes after the results.", "structure": {"cell": {"a": 2.83, "c": 4.539}, "sites": [["Cu", "2b", "1/3", "2/3", 0], ["H", "2b", "1/3", "2/3", 0.3802]], "relaxed_in": "r²SCAN", "starting_structure": "a measured one from the Crystallography Open Database"}, "values": {"mean_charges_e": {"Cu": 0.39, "H": -0.39}, "mean_basin_volumes_Å3": {"Cu": 11.7, "H": 4.1}}, "ground_state": {"method": "r²SCAN", "program": "our DFT code", "energy_above_hull_meV_per_atom": 116, "magnetic_order": "none"}, "notes_on_the_results": {"notes": ["The remaining notes are on the crystal's structure and ground state.", "Its volume ends 6% smaller than in the measured structure from which it began, which is beyond the usual error.", "Learned potentials relaxed some other structures of this formula and put them higher, and DFT didn't calculate them, so one may still be lower.", "At its size, the gap in r²SCAN is typically 20 to 40% too narrow, by our tests, and can be under half the real one."]}, "run_times": {"this_property": ["Our DFT code, r²SCAN single point with Bader charges (4 atoms, 1,352 k-points): 5 s on 4 vCPUs (AMD EPYC)."]}}